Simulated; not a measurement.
{"formula": "Pb7V4O8F18", "space_group": "P2_1/c", "property": "effective masses", "method": {"name": "r²SCAN without spin–orbit coupling or phonons, as the bare bands' conductivity masses, averaged over each edge's carriers at 300 K", "program": "The DFT code and BoltzTraP2 26.3.1"}, "notes": ["A carrier's mass is the harmonic mean over directions.", "The distance to the next band is the least at one k-point, among the states within 0.1 eV of the edge.", "A density-of-states mass gives the effective density of states at 300 K, and can lie under the conductivity mass where a band isn't parabolic.", "Spin–orbit coupling on its heavy atoms can change the masses markedly.", "Values are capped at 50 mₑ. A heavier mass is only rough, and the interpolation's noise can make it far too light.", "Coordinates of k are in the reciprocal axes of the conventional cell.", "The remaining notes are on the crystal's structure and ground state.", "In our tests on thirteen oxides of pentavalent V, the gap in r²SCAN was from 13% narrower than the measured one to 30% wider, and more often wider."], "caution": "Some of these results are doubtful; see the notes after them.", "values": {"electron_mass_mₑ": 15, "electron_masses_by_direction_mₑ": {"along b": 9.1, "at 10° from the normal to the bc plane": 19, "at 10° from c": 30}, "electron_density_of_states_mass_mₑ": 8.4, "effective_density_of_conduction_states_at_300_K_per_cm3": 6.1e+20, "conduction_bottom_at": "zone-boundary point k = (0.5, 0, 0)", "distance_to_the_next_conduction_band_eV": 0.0, "hole_mass_mₑ": 5.2, "hole_masses_by_direction_mₑ": {"along a": 1.9, "along b": 32, "normal to the ab plane": "over 50"}, "hole_density_of_states_mass_mₑ": 9.1, "effective_density_of_valence_states_at_300_K_per_cm3": 6.9e+20, "valence_top_at": "zone-boundary point k = (0.5, 0.5, 0)", "distance_to_the_next_valence_band_eV": 0.0}, "structure": {"cell": {"a": 10.207, "b": 7.326, "c": 15.872, "beta": 120.02}, "sites": [["Pb", "2a", 0, 0, 0], ["Pb", "4e", 0.0907, 0.0198, 0.6458], ["Pb", "4e", 0.3537, 0.6535, 0.0297], ["Pb", "4e", 0.471, 0.1738, 0.1837], ["V", "4e", 0.1997, 0.5076, 0.7706], ["V", "4e", 0.2395, 0.1393, 0.9054], ["O", "4e", 0.1416, 0.6018, 0.8396], ["O", "4e", 0.17, 0.2394, 0.2999], ["O", "4e", 0.3853, 0.5165, 0.839], ["O", "4e", 0.3989, 0.2384, 0.9768], ["F", "4e", 0.0277, 0.5107, 0.3433], ["F", "4e", 0.0886, 0.659, 0.0038], ["F", "4e", 0.1309, 0.2228, 0.4512], ["F", "4e", 0.1928, 0.6994, 0.6901], ["F", "4e", 0.2134, 0.1464, 0.1589], ["F", "4e", 0.2631, 0.5279, 0.5115], ["F", "4e", 0.3018, 0.5557, 0.3632], ["F", "4e", 0.3405, 0.0172, 0.6546], ["F", "4e", 0.4745, 0.6762, 0.6733]], "relaxed_in": "r²SCAN", "starting_structure": "a measured one from the Crystallography Open Database"}, "ground_state": {"method": "r²SCAN", "program": "dft", "energy_above_hull_meV_per_atom": 0, "magnetic_order": "none"}, "notes_on_the_results": {"notes": ["Holes, whose edge lies at the zone-boundary point k = (0.5, 0.5, 0): 1.88 mₑ along a, 32.4 along b and 110 normal to the ab plane, with a harmonic mean of 5.25. Their density-of-states mass, with all bands and valleys, is 9.13 mₑ. Two bands meet at the edge, to within 5 meV."], "on_the_method": {"known_error": "We have no test on bands as narrow as its electrons' and holes', whose masses depend strongly on the functional, and whose real carriers often hop as small polarons."}}, "run_times": {"this_property": ["r²SCAN single point with band energies, 8 runs (74 atoms, 12 k-points): from 11 s (bands at 1 k-point) to 4.9 min (bands at 160 k-points) on 16 vCPUs, summing to 15 min.", "BoltzTraP2, band interpolation and Boltzmann transport (74 atoms, 12 bands, 193 irreducible k-points): 3 s on 4 vCPUs (AMD EPYC).", "Together these used 4.0 vCPU-hours."]}}